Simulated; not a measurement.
{"material": "an amorphous solid of 15.0% Ga, 20.0% Ge, 65.0% Se by atoms", "nominal_atomic_percent": {"Ga": 15.0, "Ge": 20.0, "Se": 65.0}, "how_its_cells_were_made": "A learned potential (a NEP) cooled 6 melts of about 100 atoms (starting temperature 1200 K) at 0.7 K/ps, under 0.3 GPa, and another, PET-MAD, annealed them. VASP, in r²SCAN+rVV10 without spin, then relaxed each glass's atoms and volume at 0 K. The melts were cooled under a load, which was chosen to bring six trial glasses near their measured densities. So fast a quench leaves more disorder than a real glass has, and the composition may really crystallise or unmix.", "cell": "Number 5 of 6. One cell's values scatter about the glass's.", "atoms_in_the_cell": {"Ga": 14, "Ge": 20, "Se": 64}, "structure": {"method": "A learned potential's quench, last relaxed in r²SCAN+rVV10 by our DFT code.", "cubic_cell_side_angstrom": 14.25, "positions_angstrom": {"Ga": [[8.97, 9.41, 8.5], [8.62, 10.72, 11.82], [4.02, 3.71, 2.2], [0.1, 8.88, 5.29], [10.38, 4.28, 9.16], [11.55, 8.9, 2.58], [13.36, 7.41, 12.97], [11.89, 9.75, 10.64], [5.33, 0.7, 1.16], [6.17, 7.38, 6.36], [5.92, 10.3, 9.33], [13.47, 2.39, 9.29], [9.12, 7.51, 13.96], [7.53, 10.76, 1.17]], "Ge": [[3.51, 5.88, 7.76], [13.43, 13.11, 9.9], [6.17, 0.87, 11.89], [9.72, 7.66, 5.53], [2.3, 3.19, 7.27], [4.1, 1.88, 4.5], [8.57, 2.86, 11.8], [5.55, 8.81, 12.86], [0.49, 9.61, 8.53], [13.84, 11.9, 3.0], [3.28, 6.51, 0.14], [0.4, 0.34, 12.92], [3.49, 9.58, 6.92], [11.34, 3.6, 3.14], [10.57, 4.71, 14.05], [0.99, 8.94, 1.79], [7.15, 13.77, 3.37], [12.99, 0.31, 1.94], [2.54, 0.06, 10.79], [10.52, 4.01, 5.98]], "Se": [[4.63, 10.36, 11.35], [7.79, 8.41, 12.09], [9.29, 9.04, 1.55], [1.54, 4.92, 0.3], [0.99, 7.44, 3.56], [4.7, 6.6, 12.49], [10.8, 1.31, 2.33], [10.45, 8.09, 9.76], [8.27, 0.69, 10.79], [2.26, 5.11, 5.88], [4.38, 6.07, 2.13], [14.03, 1.79, 0.43], [7.7, 7.09, 4.56], [12.36, 4.75, 1.37], [13.07, 12.99, 12.28], [9.81, 2.52, 7.62], [2.51, 13.41, 12.99], [4.69, 13.89, 3.38], [4.45, 8.5, 5.13], [3.85, 2.26, 0.26], [5.78, 3.29, 3.8], [8.3, 0.58, 5.19], [11.47, 7.06, 4.04], [12.51, 10.44, 4.3], [10.83, 10.76, 12.55], [6.52, 2.93, 13.04], [4.03, 1.53, 6.8], [14.07, 14.06, 3.98], [8.12, 11.49, 9.6], [9.79, 9.88, 6.31], [8.43, 5.35, 0.53], [3.08, 8.04, 8.74], [2.17, 2.63, 3.45], [12.49, 11.24, 8.77], [1.7, 11.14, 2.37], [7.94, 12.39, 13.59], [5.71, 5.25, 7.31], [2.77, 4.25, 9.35], [1.47, 10.7, 6.2], [5.61, 13.19, 13.4], [6.87, 8.2, 8.6], [11.0, 6.62, 12.65], [12.64, 4.53, 9.84], [0.4, 1.86, 7.31], [9.22, 4.05, 3.98], [11.99, 0.53, 9.11], [4.63, 11.48, 7.74], [1.49, 12.91, 9.23], [12.69, 3.48, 5.02], [7.65, 0.89, 1.52], [5.49, 9.58, 0.86], [10.42, 0.08, 4.45], [10.63, 6.06, 7.21], [2.21, 8.59, 14.06], [13.59, 7.88, 7.25], [7.69, 11.51, 3.42], [8.51, 4.8, 10.5], [12.46, 12.43, 1.14], [13.07, 9.08, 0.7], [10.61, 2.59, 13.02], [0.18, 5.28, 12.69], [14.02, 8.97, 11.33], [1.05, 1.98, 11.25], [4.69, 0.63, 10.03]]}}, "density": {"method": "The volume that VASP's r²SCAN+rVV10 gave after the learned potential's quench.", "known_error": "It was about 4% under the measured density in 32 chalcogenide glasses and films.", "g_per_cm3": 4.29}, "thermal_conductivity": {"method": "Calculated by the harmonic theory of Allen and Feldman, in r²SCAN+rVV10 without spin, by our plane-wave PAW DFT code. That relaxed the cell's atoms again at its volume, to 0.003 eV/Å, and found its force constants by perturbation theory, at 420 eV and Γ. They were interpolated to 4×4×4 wavevectors, with the long-ranged forces of the Born charges. A mode's diffusivity sums its couplings to the others by the heat flux, and we gave that sum's delta function a Gaussian's standard deviation of 0.44 meV, which is four spacings of the lower half of the modes. The modes have Bose–Einstein statistics, and the structure is frozen at every temperature. Anharmonicity, the long free paths of sound waves, any electrons' heat and a film's interfaces are left out.", "known_error": "It usually reads low, and it failed its check on changes. For about 35 chalcogenide glasses and films at room temperature, it gave a median of about 0.75 of the measured value, and 0.6 to 1.15 for eight in ten. Most bulk selenides read about 0.7, as did Ge₂Sb₂Te₅, the best-measured film, while one laboratory's films and two Te-rich glasses mostly read high. It followed the changes among bulk Ge–Ga–Se glasses, but among like tellurides it did worse than assuming none. Other temperatures are unchecked, and many such glasses soften or crystallise below 600 K.", "at_300_k_w_per_m_k": 0.167, "along_x_y_and_z_at_300_k_w_per_m_k": [0.181, 0.154, 0.166], "by_temperature_w_per_m_k": {"100 K": 0.145, "150 K": 0.157, "200 K": 0.162, "250 K": 0.165, "300 K": 0.167, "400 K": 0.169, "500 K": 0.17, "600 K": 0.17}}, "dielectric_response": {"method": "Perturbation theory in r²SCAN+rVV10 by our DFT code, on one shifted k-point, with the ions' part from the harmonic modes at Γ. One soft mode can dominate that part in a cell.", "known_error": "These weren't checked against measurements, and defect levels in a quenched cell's gap can inflate them. In 99 chalcogenide cells the electronic constant was a median 6% above that of a method in VASP, and the static one 9%. In this cell, the program warned that the k-points may be too few for this response.", "electronic_dielectric_constant": 6.43, "static_dielectric_constant": 9.83, "mean_born_charges_e": {"Ga": 2.48, "Ge": 2.4, "Se": -1.29}}, "run_times": ["r²SCAN+rVV10 relaxation, perturbation theory with a field and Allen–Feldman sums in our DFT code (98 atoms): 3,425 s on 16 vCPUs (AMD EPYC)."]}